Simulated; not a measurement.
{"formula": "CuBr", "space_group": "F-43m", "property": "a first look at the phonon spectrum and its stability", "method": {"name": "harmonic phonons in a learned potential, starting from the crystal as relaxed in r²SCAN", "program": "the learned potential PET-OMat", "settings": {"potential": "PET-OMat"}, "run_in": "PET-OMat", "by_quantity": ["standard entropy: PET-OMat, harmonic, on a structure that the potential relaxed and DFT didn't, at 298 K", "heat capacity: PET-OMat, harmonic, at constant volume, on a structure that the potential relaxed and DFT didn't, at 298 K", "highest phonon at Γ without LO–TO splitting: PET-OMat, harmonic, on a structure that the potential relaxed and DFT didn't"], "in_general": "The potential, and not DFT, relaxes the crystal. Force constants come from moving each atom in a supercell. A potential has no electric fields or spins, so the LO–TO splitting is missing. In PET-MAD, 14 of 217 non-magnetic crystals known at room temperature have imaginary modes, and nine in ten of the stable ones' entropies lie within 8% of measured ones (CRC Handbook; Robie and Hemingway, 1995). The potential gives the forces, and no DFT is run. Our own scripts relax the crystal, and find the force constants and frequencies at the calculated wavevectors. phonopy interpolates, and the scripts sum over its modes."}, "notes": ["Dispersion: every mode's frequency in cm⁻¹ along three lines from Γ, in the reciprocal axes of the conventional cell, up to the wave that doubles the primitive cell. A point with * is interpolated."], "structure": {"cell": {"a": 5.656}, "sites": [["Cu", "4a", 0, 0, 0], ["Br", "4c", 0.25, 0.25, 0.25]], "relaxed_in": "r²SCAN", "starting_structure": "a measured one from the Crystallography Open Database"}, "values": {"has_no_imaginary_phonon_by_a_learned_potential": true, "lowest_optical_phonon_at_Γ_(negative_if_imaginary)_by_a_learned_potential_in_cm⁻¹": 124, "highest_phonon_at_Γ_without_the_LO_shift_by_a_learned_potential_in_cm⁻¹": 124, "lowest_phonon_among_the_waves_that_double_the_cell_(negative_if_imaginary)_by_a_learned_potential_in_cm⁻¹": 33, "most_imaginary_phonon_(negative_or_0_if_there_is_none)_by_a_learned_potential_in_cm⁻¹": 0, "top_of_the_phonon_spectrum_by_a_learned_potential_in_cm⁻¹": 169, "mean_phonon_frequency_by_a_learned_potential_in_cm⁻¹": 104, "ratio_of_the_lowest_phonon_gap's_upper_edge_to_its_lower_(1_if_there_is_no_gap)_by_a_learned_potential": 1.05, "zero-point_energy_by_a_learned_potential_in_meV_per_atom": 19.3, "vibrational_entropy_at_298_K_by_a_learned_potential_in_J/(K·mol_of_atoms)": 46.6, "harmonic_heat_capacity_at_298_K_by_a_learned_potential_in_J/(K·mol_of_atoms)": 24.3}, "notes_on_the_results": {"notes": ["Harmonic phonons in the learned potential PET-OMat, which learned PBE, from moving each atom in a supercell at least 16 Å across. The potential itself relaxed the crystal, to 23.17 Å³ per atom, and every value here is for that structure, which DFT didn't relax. The potential has no electric fields, so a polar insulator's LO–TO splitting is missing, and the top of its spectrum may be too low.", "Stability: no mode is imaginary at the wavevectors that were calculated, and the interpolation finds none between them, though it can miss a weak instability to a uniform strain.", "At Γ the optical modes are at 124 (×3) cm⁻¹. The whole spectrum's top is 169 cm⁻¹.", "On the zone's boundary, where a wave doubles the cell, the lowest mode at each point is 33 cm⁻¹ at L and 39 cm⁻¹ at X. The softest has 60% of its kinetic energy on Cu and 40% on Br, and moves the atoms mostly across the wavevector. Cu moves furthest.", "Branches, with each element's share of their kinetic energy: 3 from 0 to 117 cm⁻¹ (71% Cu, 29% Br); 3 from 124 to 169 cm⁻¹ (71% Br, 29% Cu). The gap between them is 7 cm⁻¹ wide, and the frequency of its upper edge is 1.05 times that of its lower edge.", "The mean frequency is 104 cm⁻¹. By element it is 87 for Cu and 121 for Br. At 298 K the root-mean-square displacement along one axis is 0.205 Å for Cu and 0.148 Å for Br.", "The zero-point energy is 19.3 meV per atom, and the vibrational free energy, with it, is −65 meV per atom at 298 K, −241 at 600 K and −534 at 1000 K. At 298 K the entropy is 46.6 and the heat capacity at constant volume 24.3 J/(K·mol of atoms), which is 97% of 3R. These leave out anharmonicity, thermal expansion and any part of the electrons or spins.", "Along (ζ, 0, 0), ζ = 0: 0 (×3), 124 (×3); ζ = 1/4*: 24 (×2), 47, 128 (×2), 135; ζ = 1/2: 37 (×2), 84, 139 (×2), 152; ζ = 3/4*: 40 (×2), 109, 150 (×2), 157; ζ = 1: 39 (×2), 117, 154 (×2), 157.", "Along (ζ, ζ, 0), ζ = 0: as above; ζ = 1/4*: 20, 35, 65, 127, 134, 145; ζ = 1/2: 35, 46, 101, 137, 149, 162; ζ = 3/4*: 39, 42, 115, 149, 153, 164; ζ = 1: 39 (×2), 117, 154 (×2), 157.", "Along (ζ, ζ, ζ), ζ = 0: as above; ζ = 1/8*: 16 (×2), 45, 126 (×2), 136; ζ = 1/4: 28 (×2), 80, 130 (×2), 155; ζ = 3/8*: 33 (×2), 98, 135 (×2), 166; ζ = 1/2: 33 (×2), 103, 137 (×2), 169."]}, "run_times": {"this_calculation": ["The learned potential PET-OMat, relaxation, and finite-displacement phonons in a supercell (128 atoms, 12 displacements): 11 s on 4 vCPUs (AMD EPYC).", "phonopy, phonon spectrum and thermal properties from given force constants (2 atoms): 2 s on 4 vCPUs (AMD EPYC).", "phonopy, phonon dispersion from given force constants (2 atoms): 2 s on 4 vCPUs (AMD EPYC).", "Together these used 60 vCPU-seconds."]}}